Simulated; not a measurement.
{"formula": "Hf2VPd4As4", "space_group": "Pm", "property": "plasma frequency and Fermi velocity", "method": {"name": "r²SCAN", "program": "The DFT code and BoltzTraP2 26.3.1", "known_error": "In our tests on 28 metals, its plasma frequencies missed the measured ones by 13% in the median and were mostly too high, most of all in the magnets Fe and FeSn, at 1.7 and 2.6 times the measured."}, "notes": ["BoltzTraP2 interpolated the bands from 794 irreducible k-points. The sums over the Fermi surface are at 300 K, without spin–orbit coupling. The plasma frequency is Drude's, unscreened. All electrons are taken to have one mean free path λ, which isn't calculated. Correlations that make electrons heavier are left out.", "These are the figures of the magnetic order that is given, and can change much with that order.", "The remaining notes are on the crystal's structure and ground state.", "r²SCAN can give a metal moments that are too large, or that the real one lacks, and can choose the wrong order."], "caution": "The crystal's structure or ground state is in some doubt; see the notes after the results.", "values": {"plasma_frequency_eV": 1.62, "rms_fermi_velocity_1e5_m_per_s": 2.5, "resistivity_times_mean_free_path_1e-16_ohm_m2": 51.2, "lowest_plasma_frequency_eV": 1.2, "highest_plasma_frequency_eV": 1.84, "resistivity_times_mean_free_path_along_best_axis_1e-16_ohm_m2": 39.9, "resistivity_times_mean_free_path_along_worst_axis_1e-16_ohm_m2": 95.5, "spin_polarisation_of_current_percent": 5}, "structure": {"cell": {"a": 6.395, "b": 3.897, "c": 7.648, "beta": 90.8}, "sites": [["Hf", "1a", 0, 0, 0], ["Hf", "1b", 0.0866, 0.5, 0.3799], ["V", "1a", 0.5077, 0, 0.8657], ["Pd", "1a", 0.3975, 0, 0.2609], ["Pd", "1a", 0.9073, 0, 0.6303], ["Pd", "1b", 0.1829, 0.5, 0.7523], ["Pd", "1b", 0.6909, 0.5, 0.1224], ["As", "1a", 0.325, 0, 0.5767], ["As", "1a", 0.7975, 0, 0.3161], ["As", "1b", 0.2938, 0.5, 0.0622], ["As", "1b", 0.7543, 0.5, 0.8011]], "relaxed_in": "r²SCAN", "starting_structure": "a calculated one from the Open Quantum Materials Database"}, "ground_state": {"method": "r²SCAN", "program": "dft", "energy_above_hull_meV_per_atom": 37, "magnetic_order": "ferromagnetic", "kind_of_order_is_decided_in_this_method": false}, "notes_on_the_results": {"notes": ["The plasma frequency is 1.84 eV along b, 1.74 along [101] and 1.20 at 10° from [10−1], with a root mean square of 1.62.", "The resistivity times λ is 39.9 × 10⁻¹⁶ Ω m² along [101], 43.5 along b and 95.5 at 9° from [10−1], with a harmonic mean of 51.2.", "The mean plasma frequency is 1.17 eV for the majority spin and 1.11 eV for the minority spin, which add in squares. In these sums the two spins have 0.21 and 0.07 states per eV and atom, with root-mean-square velocities of 2.07 and 3.53 × 10⁵ m/s. With one relaxation time, the current's spin polarisation is 5%, in favour of the majority spin.", "The remaining notes are on the crystal's structure and ground state.", "The magnetic order is undecided, since the lowest states are too close to rank with confidence."]}, "run_times": {"this_property": ["r²SCAN single point with band energies, 6 runs (11 atoms, 448 k-points, spin-polarised): from 48 s (bands at 112 k-points) to 1.8 min (bands at 320 k-points) on 16 vCPUs (AMD EPYC), summing to 8.9 min.", "BoltzTraP2, band interpolation and Boltzmann transport, 3 runs (11 atoms): from 3 s (9 bands, 112 irreducible k-points) to 6 s (10 bands, 794 irreducible k-points) on 4 vCPUs (AMD EPYC), summing to 13 s.", "Together these used 2.4 vCPU-hours."]}}